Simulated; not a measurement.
{"property": "XPS core-level shifts at a defect", "host": "silicon", "formula": "Si", "space_group": "Fd-3m", "defect": "Sn on a site of Si next to an interstitial C", "symbol": "Sn_Si–C_i(0)", "charge": 0, "series": ["Core-level shifts of C in silicon", "Core-level shifts of Sn in silicon", "Core-level shifts of the host's atoms around a guest on a site of Si next to an interstitial C in silicon"], "method": "Every value is calculated by DFT, and not measured, in the plane-wave PAW program VASP 6.6.1. The cell has 216 sites, on a lattice from r²SCAN in our DFT code, with one mean-value k-point, a cutoff of 410 eV and the PAW files C, Si_GW and Sn_d. The start is the lowest state of this charge in an earlier search of many sites, shapes and spins, in r²SCAN and HSE06. Its relaxation is in the meta-GGA r²SCAN, as a closed shell. That state's bonds, charges and core levels are used to choose at most three atoms, within 5.5 Å of the defect. On that structure, r²SCAN, the screened hybrid HSE06 and the GGA PBEsol give each one's binding energy as the difference of two total energies (ΔSCF), without and with a whole core hole. Its electron leaves the cell, the valence electrons relax, and the atoms and the other core electrons are held. The hole has no spin, and there is no spin–orbit coupling. Such an energy holds a constant of the PAW file, so only its shift is given, from a reference in the same supercell. Our own code aligns each cell with the perfect one by its far atoms' core levels, and takes out the potential of a charged defect's images, as Kumagai and Oba's point charges (Phys. Rev. B 89, 195205) in the crystal's calculated static permittivity. The warm-ups start from neutral atoms' density, which in a charged cell draws a harmless warning from VASP's mixer (BRMIX).", "definitions": "A positive shift is to a higher binding energy. It's that between two peaks of one sample, with one Fermi level, in the limit of few defects. A defect that moves the Fermi level also moves all the peaks together, which isn't counted. A charged defect's own potential is counted, with no screening by free carriers or by a nearby defect of the other sign. The initial-state part is from the Kohn–Sham core level in the ground state, and the screening part is the rest, which is negative where the electrons screen the hole better than at the reference. The final state is the one that an SCF with a closed shell reached, and there are no satellites, widths or intensities. Few atoms lie beside a dilute defect, so a shift doesn't show that its peak could be seen. A small v is a vacancy.", "lab_check": "This method missed its lab check, whose mark was a mean miss of 25%. On 36 shifts of a host's atom with one or two known bonds changed, r²SCAN's mean miss was 0.63 eV, or 56% of the measured shifts' mean size (59% in HSE06 and 52% in PBEsol). Of the 34 that were measured at 0.3 eV or more, it gave 33 the right sign and 1 almost no shift, but it gave the smaller shift of Si–H in silicon the wrong sign. All are lines of O, C, Si, Ge or As, so no metal's line was checked, and none was measured at a lone defect in a bulk crystal. They are of the same bond at a surface, at an interface or in a film, where its strain, screening and charge differ. Our shift was too large in 13 of the 14 where our defect was charged (mostly O–H), and too small in 15 of the 22 where it was neutral. On 6 shifts between two forms of a guest, mostly in heavily doped or implanted samples, r²SCAN's mean miss was 2.55 eV (89%), with every sign right. Most of that miss is from two shifts in SiO₂ between forms of opposite charge, which it made about 2.5 times too large.", "known_error": "In our tests in r²SCAN, a cell about twice as large moved 35 shifts at 16 charged defects by a mean 0.02 eV (1.5% of their mean size) and at most 0.08, and 12 shifts at 6 neutral ones by a mean 0.04 eV (6%) and at most 0.15, at a deep defect in silicon. A cutoff of 600 eV with harder PAW files for the light elements moved 20 shifts by a mean 0.01 eV (0.7%). Like atoms' core levels in the perfect cells differ by up to 0.04 eV, and mostly by under 0.01, so a shift of under 0.1 eV means little. Searching 61 defects again, with three times the random moves, found a lower state at 7 of their 183 stable charges (4%).", "notes": ["With one k-point, atoms that should be alike beside a deep defect in silicon can differ in their places and shifts, and the most shifted of them is the one given. ", "In our tests on a few gas molecules, the frozen core of this PAW file for Si made Si 2p shifts about 10% larger than all-electron ΔSCF's in PySCF with bonds to F or Cl, and about 20% with bonds to O."], "lines": [{"line": "C 1s", "atom": "C1", "which": "the defect's own C", "neighbours_in_r²SCAN": "3 Si at 1.74 to 1.79 Å", "against": "the line of C_Si(0) in the same crystal", "shift_eV": {"r²SCAN": -2.54, "HSE06": -2.65, "PBEsol": -2.36}, "agreement_between_methods": "The three methods agree on the sign. They span 0.29 eV, or 12% of their mean size.", "parts_in_r²SCAN_eV": {"initial_state": -2.56, "screening": 0.02}, "alignment_and_images_included_in_r²SCAN_eV": 0.08, "reference_sites_in_r²SCAN": [{"neighbours": "4 Si at 2.01 to 2.02 Å"}]}, {"line": "Sn 3d", "atom": "Sn2", "which": "the defect's own Sn", "neighbours_in_r²SCAN": "4 Si at 2.55 to 2.67 Å", "against": "the line of Sn_Si(0) in the same crystal", "shift_eV": {"r²SCAN": 0.21, "HSE06": 0.24, "PBEsol": 0.19}, "agreement_between_methods": "The three methods agree on the sign. They span 0.05 eV, or 23% of their mean size.", "parts_in_r²SCAN_eV": {"initial_state": 0.25, "screening": -0.04}, "alignment_and_images_included_in_r²SCAN_eV": 0.02, "reference_sites_in_r²SCAN": [{"neighbours": "4 Si at 2.53 Å"}]}, {"line": "Si 2p", "atom": "Si4", "which": "the Si whose bonds the defect changes most, or one of several such, which is on or near a site of its own, 1.8 Å from the nearest part of the defect", "neighbours_in_r²SCAN": "1 C at 1.79 Å, 3 Si at 2.32 to 2.64 Å and 1 Sn at 2.67 Å", "against": "the line of Si in the perfect crystal", "shift_eV": {"r²SCAN": 0.22, "HSE06": 0.21, "PBEsol": 0.18}, "agreement_between_methods": "The three methods agree on the sign. They span 0.04 eV, or 20% of their mean size.", "parts_in_r²SCAN_eV": {"initial_state": 0.18, "screening": 0.04}, "alignment_and_images_included_in_r²SCAN_eV": 0.05, "reference_sites_in_r²SCAN": [{"neighbours": "4 Si at 2.36 Å"}]}], "structure_in_r²SCAN": {"shape": "One C lies between the sites, with 3 Si at 1.74 to 1.79 Å. One Sn lies 0.32 Å from a 4-fold site of Si, with 4 Si at 2.55 to 2.67 Å. Those two atoms are 3.87 Å apart.", "largest_force_eV_per_Å": 0.02, "triplet_above_the_closed_shell_at_this_structure_and_k_point_eV": 0.45, "nearest_and_most_shifted_atoms": {"columns": "atom, x, y and z (Å from the defect's middle), and initial-state shift (eV; C 1s, Si 2p and Sn 3d) from its own site in the perfect crystal, or for one of the defect's own atoms from its reference", "rows": ["C1 1.306 -1.309 -0.566 -2.56", "Sn2 -1.306 1.310 0.566 +0.25", "Si3 1.017 -1.028 1.127 +0.38", "Si4 0.126 -0.119 -1.181 +0.18", "Si5 2.528 -2.518 -1.070 -0.12", "Si6 -0.048 2.979 2.029 -0.06", "Si7 -2.979 0.053 2.030 -0.06", "Si8 -2.860 2.864 -0.871 +0.18", "Si9 1.201 -3.988 -2.279 -0.24", "Si10 3.997 -1.194 -2.281 -0.26", "Si11 -1.583 -1.243 -2.279 -0.14", "Si12 1.250 1.591 -2.278 -0.13", "Si13 2.593 0.317 2.133 -0.06", "Si14 -0.323 -2.595 2.138 -0.06", "Si15 -0.182 -2.601 -3.597 -0.08", "Si16 2.604 0.185 -3.596 -0.07", "Si17 2.566 -5.330 -3.599 -0.15", "Si18 5.334 -2.564 -3.600 -0.16"]}, "references": {"C_Si(0)": "One C lies on a 4-fold site of Si, with 4 Si at 2.01 to 2.02 Å.", "Sn_Si(0)": "One Sn lies on a 4-fold site of Si, with 4 Si at 2.53 Å."}, "primitive_cell_Å": ["0.0000 2.7221 -2.7221", "-2.7221 -2.7221 0.0000", "0.0000 2.7221 2.7221"], "supercell_matrix": [[-3, -6, -3], [-3, 0, 3], [-3, 0, -3]], "nearest_image_Å": 16.3}, "run_times": ["r²SCAN relaxation in VASP, with core levels and a triplet's single point, 2 runs (216 to 217 atoms): 789 to 1,513 s each on 16 vCPUs (AMD EPYC, Intel Xeon).", "r²SCAN relaxation of the perfect cell in VASP, with core levels and Bader charges (216 atoms): 645 s on 16 vCPUs (AMD EPYC).", "r²SCAN relaxation in VASP, with core levels, a triplet's single point and Bader charges (216 atoms): 1,351 s on 16 vCPUs (AMD EPYC).", "r²SCAN single point in VASP, and its Bader charges in critic2 (216 atoms): 600 s on 16 vCPUs (AMD EPYC).", "r²SCAN single points without a core hole and with each, in VASP, from a semilocal warm-up, 4 runs (216 to 217 atoms): 972 to 2,077 s each on 16 vCPUs (AMD EPYC, Intel Xeon).", "HSE06 single point without a core hole, in VASP, from a semilocal warm-up, 4 runs (216 to 217 atoms): 1,360 to 1,651 s each on 16 vCPUs (AMD EPYC, Intel Xeon).", "HSE06 single point with a core hole, in VASP, from a semilocal warm-up, 6 runs (216 to 217 atoms): 1,416 to 2,534 s each on 16 vCPUs (AMD EPYC, Intel Xeon).", "PBEsol single points without a core hole and with each, in VASP, from a semilocal warm-up, 4 runs (216 to 217 atoms): 415 to 1,166 s each on 16 vCPUs (AMD EPYC).", "PBEsol single point without a core hole, in VASP, from a semilocal warm-up (216 atoms): 205 s on 16 vCPUs (AMD EPYC)."]}